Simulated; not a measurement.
{"formula": "Li2MnBr5", "space_group": "Cm", "property": "relaxed structure and formation energy", "method": {"name": "r²SCAN+U+rVV10 (U = 1.7 eV on Mn)", "program": "dft", "known_error": "On oxides and halides with a U in our tests, it missed measured formation enthalpies by 0.03 eV per atom and volumes by 2% on average. Its competing phases and elements may have used any of our builds. Put on one zero, their energies agreed within 0.13 meV per atom in nine of ten, but about one magnetic run in fifty ended in another state."}, "notes": ["A learned potential took the relaxation's first steps, and DFT finished it. No distortion of lower symmetry was looked for, except any that an order of spins or orbitals brings, so the crystal may be unstable against one.", "The hull is built from a list of measured and predicted phases of these elements, in the same method. Most of those were relaxed by a learned potential and then loosely by DFT, which in a few left the potential's cell as it was.", "The energies of the metals with a U, and of O₂, F₂ and Cl₂, each have a shift that is fitted to measured formation enthalpies.", "A label such as Br1 counts that element's sites, in the structure's order.", "The formation energy is relative to bcc Li, Mn's fitted energy and solid Br₂.", "Our list of phases has no other structure of this formula, so none was compared.", "Its gap is called direct or indirect in the zone of the magnetic cell, which is twice as large as the crystal's primitive cell and folds its bands.", "In our tests on five chlorides and bromides, the gap in r²SCAN with a U was up to 1.5 eV too narrow.", "r²SCAN+U+rVV10 can choose the wrong magnetic order, or give one to a crystal that really has none."], "caution": "Some of these results are doubtful; see the notes after them.", "values": {"formation_energy_eV_per_atom": -1.265, "energy_above_hull_meV_per_atom": 76, "band_gap_eV": 0.72, "gap_is_direct": false, "least_direct_gap_eV": 0.88, "density_g_per_cm3": 3.67, "volume_Å3_per_atom": 26.47, "magnetic_order": "antiferromagnetic", "kind_of_order_is_decided_in_this_method": true, "net_moment_μB_per_formula_unit": 0.0, "dimensions_of_bonding": 3, "is_polar": true, "nearest_neighbours_Å": {"Mn–Br": 2.46, "Li–Br": 2.58}, "neighbours": {"Li": "5 Br at 2.58 to 2.76 Å [distorted LiBr₅ square pyramid]", "Mn": "6 Br (5 at 2.46 to 2.63 and 1 at 3.43 Å) and 2 Li at 3.42 Å", "Br1": "2 Li at 2.58 Å and 2 Mn at 2.63 and 3.43 Å", "Br2": "1 Mn at 2.47 Å and 2 Li at 2.60 Å", "Br3": "1 Mn at 2.46 Å and 2 Li at 2.67 Å", "Br4": "1 Mn at 2.46 Å and 2 Li at 2.68 and 2.76 Å"}, "shortest_distances_of_other_pairs_Å": {"Li–Li": 3.56}, "lowest_mixture_of_other_formulas": [{"formula": "Li2MnBr4", "space_group": "Cmmm", "share_of_atoms": 0.875, "formation_energy_eV_per_atom": -1.532, "structure_is_from": "the Materials Project"}, {"formula": "Br2", "share_of_atoms": 0.125}], "energy_above_that_mixture_meV_per_atom": 76}, "structure": {"cell": {"a": 10.416, "b": 8.422, "c": 6.048, "beta": 127.03}, "sites": [["Li", "4b", 0, 0.2112, 0], ["Mn", "2a", 0.2018, 0, 0.8148], ["Br", "2a", 0.186, 0, 0.3649], ["Br", "2a", 0.4975, 0, 0.1495], ["Br", "2a", 0.9126, 0, 0.6028], ["Br", "4b", 0.2051, 0.289, 0.8718]], "relaxed_in": "r²SCAN+U+rVV10 (U = 1.7 eV on Mn)", "before_relaxation": {"source": "a calculated one from the Alexandria database", "space_group": "Cm", "cell": {"a": 10.561, "b": 8.727, "c": 6.338, "beta": 126.19}, "sites": [["Li", "4b", 0, 0.2077, 0], ["Mn", "2a", 0.199, 0, 0.7982], ["Br", "2a", 0.1645, 0, 0.3568], ["Br", "2a", 0.4875, 0, 0.0991], ["Br", "2a", 0.9211, 0, 0.6296], ["Br", "4b", 0.205, 0.2761, 0.8662]]}}, "notes_on_the_results": {"notes": ["Through its 5 Br, Li shares a face with 1 Mn, edges with 1 Li and 1 Mn, and corners with 3 Li (Li–Br–Li 139 to 150°) and 1 Mn. Through its 6 Br, Mn shares faces with 2 Li, edges with 2 Li, and corners with 2 Li and 2 Mn (Mn–Br–Mn 175°).", "Occupations of the d shells' natural orbitals, out of 1 for each spin, with U = 1.7 eV on Mn: Mn, majority 1.00 × 3, 0.99, 0.72 and minority 0.25, 0.12, 0.06 × 2, 0.05.", "The electrons with a U may settle in several states, and this is the lowest that a search found in this cell."]}, "run_times": {"relaxation_and_ground_state": ["The learned potential PET-OMat, first guess at the structure, which DFT may not use (8 atoms): 8 s on 4 vCPUs (AMD EPYC).", "r²SCAN+U+rVV10 single point, 8 runs (spin-polarised): from 10 s (8 atoms, 60 k-points, light settings) to 31 s (16 atoms, 16 k-points, light settings) on 4 vCPUs, summing to 2.9 min.", "r²SCAN+U+rVV10 single point, 8 runs (spin-polarised): from 7 s (16 atoms, 30 k-points, light settings) to 19 s (16 atoms, 108 k-points) on 16 vCPUs, summing to 1.7 min.", "r²SCAN+U+rVV10 search for the lowest filling of the orbitals, 2 runs (spin-polarised, light settings): 26 s (8 atoms, 16 k-points) and 41 s (16 atoms, 9 k-points) on 4 vCPUs (Intel Xeon).", "r²SCAN+U+rVV10 relaxation (8 atoms, 105 k-points, spin-polarised, 7 steps): 17 s on 16 vCPUs (Intel Xeon).", "r²SCAN+U+rVV10 single point with band energies, 4 runs (16 atoms, 108 k-points, spin-polarised): from 20 s (bands at 36 k-points) to 49 s (bands at 107 k-points) on 16 vCPUs, summing to 2.0 min.", "Together these used 80 vCPU-minutes."]}}